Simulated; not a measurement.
{"formula": "Na2AuBi", "space_group": "Cmcm", "property": "effective masses", "method": {"name": "r²SCAN+rVV10 without spin–orbit coupling or phonons, as the bare bands' conductivity masses, averaged over each edge's carriers at 300 K", "program": "The DFT code and BoltzTraP2 26.3.1"}, "notes": ["A carrier's mass is the harmonic mean over directions.", "The distance to the next band is the least at one k-point, among the states within 0.1 eV of the edge.", "Spin–orbit coupling on its heavy atoms can change the masses markedly.", "Coordinates of k are in the reciprocal axes of the conventional cell.", "The remaining notes are on the crystal's structure and ground state.", "The ground state's two gaps alone don't show whether spin–orbit coupling has inverted the bands.", "Without spin–orbit coupling, the gap in r²SCAN+rVV10 of a compound of Pb, Bi or Po can be far wider than the real one, as it is in PbTe and Bi₂Te₃.", "With spin–orbit coupling a gap in r²SCAN+rVV10 is usually too narrow, unless the bands are inverted, so it needn't be nearer the real one than the gap without."], "caution": "Some of these results are doubtful; see the notes after them.", "values": {"electron_mass_mₑ": 0.21, "electron_masses_by_direction_mₑ": {"along c": 0.091, "along a": 0.47, "along b": 0.81}, "electron_density_of_states_mass_mₑ": 0.59, "effective_density_of_conduction_states_at_300_K_per_cm3": 1.1e+19, "conduction_bottom_at": "near k = (0, 0.11, 0)", "distance_to_the_next_conduction_band_eV": 0.05, "hole_mass_mₑ": 0.24, "hole_masses_by_direction_mₑ": {"along c": 0.086, "along b": 1.2, "along a": 8.6}, "hole_density_of_states_mass_mₑ": 1.4, "effective_density_of_valence_states_at_300_K_per_cm3": 4.1e+19, "valence_top_at": "near k = (0, 0.51, 0)", "distance_to_the_next_valence_band_eV": 0.17}, "structure": {"cell": {"a": 9.35, "b": 7.644, "c": 5.822}, "sites": [["Na", "8g", 0.1798, 0.3265, 0.25], ["Au", "4a", 0, 0, 0], ["Bi", "4c", 0, 0.6913, 0.25]], "relaxed_in": "r²SCAN+rVV10", "starting_structure": "a calculated one from the Materials Project"}, "ground_state": {"method": "r²SCAN+rVV10", "program": "dft", "energy_above_hull_meV_per_atom": 0, "magnetic_order": "none"}, "notes_on_the_results": {"notes": ["Spin–orbit coupling may invert these bands, which would make these masses false.", "The remaining notes are on the crystal's structure and ground state.", "Learned potentials relaxed some other structures of this formula and put them higher, and DFT didn't calculate them, so one may still be lower."], "on_the_method": {"known_error": "Spin–orbit coupling takes much of this crystal's gap, so these masses can be far off, which our tests don't cover."}}, "run_times": {"this_property": ["r²SCAN+rVV10 single point with band energies, 2 runs (8 atoms, 120 k-points): 10 s (bands at 1 k-point) and 13 s (bands at 48 k-points) on 4 vCPUs (AMD EPYC).", "r²SCAN+rVV10 single point with band energies, 5 runs (8 atoms, 120 k-points): from 10 s (bands at 320 k-points) to 18 s (bands at 254 k-points) on 16 vCPUs (AMD EPYC), summing to 66 s.", "BoltzTraP2, band interpolation and Boltzmann transport (8 atoms, 4 bands, 763 irreducible k-points): 18 s on 4 vCPUs (AMD EPYC).", "Together these used 20 vCPU-minutes."]}}